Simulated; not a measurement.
{"formula": "Sr2MgPt3Si4", "space_group": "P-4m2", "property": "electric field gradients and quadrupole couplings", "method": {"name": "r²SCAN", "program": "dft", "known_error": "These runs use's own PAW data, which differ from the ground state's."}, "notes": ["The gradients are for atoms at rest. Vzz is the tensor's principal value of largest size. A coupling is the size of eQVzz/h, for the isotope's tabulated quadrupole moment Q (Stone, IAEA, INDC(NDS)-0833, 2021). A site's number counts its element's sites in the structure's order.", "Spin–orbit coupling is left out, which can move the gradients at and beside Pt. In our tests it moved some heavy elements' by next to nothing, and Bi's in Bi₂Se₃ by over half."], "caution": "Some of these results are doubtful; see the notes after them.", "values": {"sites": {"Sr": {"Vzz_1e21_V_per_m2": 2.72, "asymmetry": 0.53, "isotope": "87Sr", "quadrupole_coupling_size_MHz": 20.1, "highest_NQR_line_MHz": 3.27}, "Mg": {"Vzz_1e21_V_per_m2": -0.27, "asymmetry": 0.0, "isotope": "25Mg", "quadrupole_coupling_size_MHz": 1.31, "highest_NQR_line_MHz": 0.392}, "Pt1": {"Vzz_1e21_V_per_m2": -1.93, "asymmetry": 0.0, "Vzz_axis": "along c"}, "Pt2": {"Vzz_1e21_V_per_m2": -1.21, "asymmetry": 0.19, "Vzz_axis": "along c (towards a neighbouring Si)"}, "Si1": {"Vzz_1e21_V_per_m2": -2.11, "asymmetry": 0.0}, "Si2": {"Vzz_1e21_V_per_m2": -2.48, "asymmetry": 0.0}, "Si3": {"Vzz_1e21_V_per_m2": -2.17, "asymmetry": 0.13}}}, "structure": {"cell": {"a": 4.294, "c": 10.272}, "sites": [["Sr", "2g", 0, 0.5, 0.2561], ["Mg", "1a", 0, 0, 0], ["Pt", "1b", 0.5, 0.5, 0], ["Pt", "2g", 0, 0.5, 0.6152], ["Si", "1c", 0.5, 0.5, 0.5], ["Si", "1d", 0, 0, 0.5], ["Si", "2g", 0, 0.5, 0.8556]], "relaxed_in": "r²SCAN", "starting_structure": "a calculated one from the Alexandria database"}, "ground_state": {"method": "r²SCAN", "program": "dft", "energy_above_hull_meV_per_atom": 61, "magnetic_order": "none"}, "notes_on_the_results": {"notes": ["At Pt1, a coarser mesh of k-points changes the gradient by 10%.", "At Pt2, a coarser mesh of k-points changes the gradient by 20%.", "By Löwdin's projections in the DFT code, Pt1's d orbitals hold 9.06 electrons, and dxy + dx²−y² − (dxz + dyz)/2 − dz² is +0.04, with z along the axis of Vzz; Pt2's d orbitals hold 8.93 electrons, and dxy + dx²−y² − (dxz + dyz)/2 − dz² is −0.06, with z along the axis of Vzz. These counts move charge from anions to cations, so they compare only between sites with like neighbours, and to about 0.03 electron. A positive imbalance makes Vzz more positive, but uneven p orbitals, which aren't counted, often outweigh it.", "The gradient at Pt1 and Pt2 is what is left of large parts that cancel.", "At Sr, Mg, Si1, Si2 and Si3, a coarser mesh of k-points may change the gradient by up to a quarter, or by 0.04 × 10²¹ V/m² where it is small.", "We haven't compared a gradient at Pt1 and Pt2 with measurement, so the known error doesn't cover it."]}, "run_times": {"this_property": ["r²SCAN single point with electric field gradients (10 atoms, 2,048 k-points): 3.3 min on 4 vCPUs (Intel Xeon).", "r²SCAN single point with electric field gradients on a coarser k-mesh as a check (10 atoms, 968 k-points): 26 s on 4 vCPUs (Intel Xeon).", "r²SCAN single point (10 atoms, 486 k-points): 32 s on 4 vCPUs (AMD EPYC).", "Together these used 17 vCPU-minutes."]}}